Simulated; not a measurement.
{"formula": "MgTiNi2Sb2", "space_group": "I-42d", "property": "orbital make-up of the electronic states", "method": {"name": "r²SCAN, with Löwdin's projections of the states", "program": "our DFT code", "known_error": "In our tests on 61 crystals, our DFT code and VASP agreed within 0.05 eV on a centre and 1 point on a share nine times in ten, but another choice of orbitals often changes a share by 10 to 60% of itself, and typically moves a centre by 0.1 eV, or by 0.3 for an early metal's d and 0.7 for a metal's p."}, "notes": ["Our DFT code projects the states on free atoms' orbitals, made orthogonal by Löwdin's method, and our own script averages over energy, so counts and shares are approximate.", "A shell's centre is the mean energy of the middle 80% of its filled states, over all its element's atoms, and its marks are the means around their 10% and 90% points. Its count includes its share of the bonds, so a formally empty shell has one too.", "Energies are from the valence-band top, and states are counted down to −12 eV, or −17 for Ti 3d, Sb 5s and Sb 5p. A shell may have gaps between its marks, so its centre is a mean and needn't be a level. Weight in a distant band can pull a mark far out, and the centre too.", "The shares of the highest filled and the lowest empty state are means over any states that are degenerate with them. Those within 0.3 eV can differ, since a flatter band nearby can outweigh that state.", "The rest of the states lies in shells that aren't named, such as most elements' outer s, or in no orbital, as between the atoms. Most metals' empty p shells aren't projected on, so their neighbours' counts and shares take in part of that weight.", "These states are calculated without spin–orbit coupling, which would split Sb 5p."], "caution": "The crystal's structure or ground state is in some doubt; see the notes after the results.", "values": {"filled_shells": {"Ti 3d": {"electrons_per_atom": 2.9, "centre_eV": -2.09, "lower_mark_eV": -5.0, "upper_mark_eV": -0.5}, "Ni 3d": {"electrons_per_atom": 9.0, "centre_eV": -2.41, "lower_mark_eV": -3.7, "upper_mark_eV": -1.4}, "Sb 5s": {"electrons_per_atom": 1.6, "centre_eV": -10.3, "lower_mark_eV": -11.3, "upper_mark_eV": -6.7}, "Sb 5p": {"electrons_per_atom": 4.1, "centre_eV": -3.77, "lower_mark_eV": -5.9, "upper_mark_eV": -1.1}}, "shares_within_0.3_eV_of_the_valence_band_top_percent": {"Ti 3d": 62, "Ni 3d": 14, "Sb 5p": 13, "the rest": 10}, "shares_within_0.3_eV_of_the_conduction_band_bottom_percent": {"Ti 3d": 49, "Ni 3d": 30, "Sb 5p": 12, "Sb 5s": 1, "the rest": 7}, "shares_of_the_highest_filled_state_percent": {"Ti 3d": 78, "Ni 3d": 7, "Sb 5p": 4, "the rest": 11}, "shares_of_the_lowest_empty_state_percent": {"Ti 3d": 50, "Ni 3d": 33, "Sb 5p": 10, "the rest": 7}}, "structure": {"cell": {"a": 5.952, "c": 11.931}, "sites": [["Mg", "4a", 0, 0, 0], ["Ti", "4b", 0, 0, 0.5], ["Ni", "8d", 0.2689, 0.25, 0.125], ["Sb", "8c", 0, 0, 0.2468]], "relaxed_in": "r²SCAN", "starting_structure": "a calculated one from the Open Quantum Materials Database"}, "ground_state": {"method": "r²SCAN", "program": "our DFT code", "energy_above_hull_meV_per_atom": 0, "magnetic_order": "none"}, "notes_on_the_results": {"notes": ["The remaining notes are on the crystal's structure and ground state.", "Without spin–orbit coupling, a narrow gap in r²SCAN of a compound of Sb, Te, Hg or Tl can be too wide as well as too narrow."]}, "run_times": {"this_property": ["Our DFT code, r²SCAN single point with density of states (12 atoms, 6×6×6 k-mesh, 11×11×11 k-mesh for the density of states): 36 s on 16 vCPUs (AMD EPYC)."]}}